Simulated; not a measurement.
{"material": "amorphous SiO₂/largely crystalline HfO₂ with an oxide layer of 75% Sr and 25% Sc", "family": "dipole layers between amorphous silica and largely crystalline hafnia", "design": {"dopant": "Sc", "codopant": "Sr", "share": 75}, "added_cations_1e14_per_cm2": {"Sc": 1.81, "Sr": 5.44}, "method": "Learned potentials made this structure. NEP89 quenched the two films, and PET-MAD relaxed them, and then, with every mass set to 25 u, melted the middle of the stack at 5000 K, held it at 3200 K for 4.5 ps, cooled it to 1400 K in 9 ps and then to 100 K, and relaxed it. r²SCAN at 500 eV (PAW, Γ point, dipole correction) then relaxed it for up to 12 steps, towards 0.12 eV/Å. Atoms tagged 0 stayed where the potentials put them, and those tagged 2 moved as one body. The undoped stacks' and crystalline oxides' values were calculated beforehand in the DFT code, with the same PAW files. A threshold shift is the vacuum step of a blank, which is the same stack with a layer of HfO₂, less this stack's.", "check_against_measurements": "This method missed its check: for six elements, differences between mean shifts were 0.32 V off, where 0.25 was allowed and predicting no change gives 0.44. That supports a large change's direction, and not its size. The other quantities are unchecked. Measured with Sc alone, in other stacks: −0.05 V for a whole film of its oxide, with fixed charge taken out (Adachi et al., ECS Transactions 11(4), 157, 2007). Measured with Sr alone, in other stacks: the most negative of five caps of unknown dose (Kirsch et al., Applied Physics Letters, 2008), whose shifts were 0.25 to 0.6 V in size (Sivasubramani et al., VLSI Symposium 2007).", "limits": "There is no silicon channel, gate metal or fixed charge, and the layer was put at the interface by hand. The potentials have no explicit long-range electrostatics. PET-MAD's energies favour large dipoles more than r²SCAN's do, so it probably exaggerates differences between layers. The slab's free faces can set its gap. The melt's height is fixed by an assumed volume for each oxide, which the added thickness mostly repeats.", "note": "This is one small glass. Its step scatters from glass to glass by 0.6 to 1.2 V, depending on the layer, so only the mean of many is a prediction. A state's shares are as the DFT code divides it among the atoms, and another division would give other shares.", "zero_of_the_shifts": "The blank only adds HfO₂ to HfO₂, which should shift nothing, yet its vacuum step lies 0.26 ± 0.05 V from that of the stack with no layer, for an unknown cause. So the zero of these shifts is unsure by about that much, and those from the blank were mostly more negative than the measured ones.", "threshold_shift_of_all_cells_V": {"mean": -0.955, "standard_error": 0.077, "cells": 127, "mean_from_the_stack_with_no_layer": -0.691}, "r2SCAN": {"vacuum_step_hafnia_less_silica_eV": -1.953, "slab_gap_eV": 3.68, "highest_filled_state_shares": {"O": 0.96, "Si": 0.01, "Hf": 0.0, "Sr": 0.02, "Sc": 0.01}, "lowest_empty_state_shares": {"O": 0.39, "Si": 0.0, "Hf": 0.61, "Sr": 0.0, "Sc": 0.0}, "threshold_shift_V": 0.313, "largest_force_left_eV_per_angstrom": 0.06, "dopants": {"Sc": {"effective_coordination_number": 4.39, "oxygen_bond_angstrom": 2.04, "share_of_its_oxygens_on_Si": 0.78, "share_of_its_oxygens_on_Hf": 0.22}, "Sr": {"effective_coordination_number": 5.32, "oxygen_bond_angstrom": 2.563, "share_of_its_oxygens_on_Si": 0.58, "share_of_its_oxygens_on_Hf": 0.42}}, "Si_O_Si_bridges": 42, "oxygens_on_one_Si": 12, "O_O_bonds": 0}, "HSE06_on_that_structure": {"vacuum_step_hafnia_less_silica_eV": -2.134, "slab_gap_eV": 4.676}, "structure_from_the_learned_potentials": {"cell_angstrom": [10.5, 10.5, 29.0], "elements": "O O Si O Si O Si O O O O Si O Si O O Si O O O O O O Si O O O O Si O O O Si Si Si O O Si O O Si O Si O O Si Si O O Si O Si Si O Si Si O O O O O O O O O O O Si O O Si Si O O Hf Hf O O O Hf Hf O O O O Hf Hf O Hf O Hf Hf O O O O O O O Hf Hf O O O O O O O O O Hf Hf O O O Hf Hf O O Hf O Hf O O O O Hf O Hf Hf O Hf Hf O O O O O Hf O Hf O O O Sr O O O Sr Sr O O Sr O Sc O O O Sc Sr Sr", "tags": "00001100111011010101000000110000100001011011001110101111010001100100101011122122111212212221211121221111211112211212122221222111222112221212122111111111111111111", "positions_angstrom": [[2.664, 7.051, 7.481], [5.564, 3.476, 7.952], [6.219, 0.589, 6.982], [2.446, 10.055, 8.892], [4.316, 3.897, 11.756], [6.461, 0.838, 10.699], [6.163, 3.412, 6.452], [1.375, 8.033, 5.448], [8.37, 9.776, 11.478], [7.169, 6.203, 10.204], [0.064, 7.58, 12.303], [8.824, 4.387, 7.27], [2.719, 5.495, 14.762], [6.946, 4.755, 10.972], [7.292, 1.156, 8.094], [0.544, 5.44, 10.93], [5.41, 6.345, 5.958], [4.064, 7.157, 9.777], [6.736, 7.254, 5.649], [0.134, 10.048, 10.098], [0.376, 8.959, 7.7], [8.032, 5.595, 7.95], [9.531, 3.603, 8.51], [0.558, 3.048, 8.532], [3.46, 4.846, 8.531], [6.916, 9.828, 6.248], [5.342, 5.157, 11.39], [7.165, 3.381, 10.092], [0.179, 8.973, 6.101], [4.008, 6.889, 5.264], [3.392, 2.081, 8.552], [5.607, 4.732, 5.634], [1.292, 4.054, 11.252], [7.649, 8.38, 6.44], [3.836, 6.4, 8.408], [9.908, 4.815, 6.129], [5.872, 1.86, 5.985], [9.578, 0.262, 11.057], [5.21, 6.528, 7.557], [1.407, 7.853, 9.957], [0.487, 1.939, 13.39], [7.77, 8.082, 8.05], [3.623, 6.718, 14.239], [9.496, 7.121, 9.766], [9.162, 8.438, 5.802], [3.307, 0.58, 7.93], [8.125, 6.81, 9.008], [10.021, 2.272, 14.599], [0.499, 3.37, 12.485], [0.934, 4.253, 6.024], [4.508, 3.092, 10.382], [4.21, 3.451, 8.816], [7.402, 1.746, 9.71], [6.839, 0.304, 13.411], [1.096, 9.21, 9.122], [6.835, 10.234, 11.907], [0.987, 2.714, 5.402], [4.815, 3.384, 13.189], [1.383, 4.032, 7.553], [1.86, 5.415, 5.39], [4.829, 0.07, 7.678], [1.206, 3.046, 9.997], [8.938, 1.503, 10.212], [2.594, 0.757, 6.475], [7.766, 3.491, 6.47], [7.605, 4.684, 12.436], [0.278, 0.039, 5.595], [2.464, 6.873, 5.861], [5.883, 8.91, 11.914], [0.528, 1.597, 7.784], [0.262, 7.075, 10.815], [1.073, 1.298, 6.254], [2.07, 1.948, 17.869], [9.901, 5.042, 17.917], [8.887, 5.398, 19.624], [2.434, 8.71, 23.315], [0.964, 8.713, 21.922], [10.377, 0.742, 12.397], [8.934, 8.721, 21.714], [2.436, 1.708, 23.314], [9.221, 8.708, 19.574], [10.197, 0.013, 20.115], [5.258, 6.345, 14.049], [1.288, 10.461, 23.736], [10.038, 1.691, 17.975], [2.435, 5.206, 23.312], [10.352, 3.459, 22.199], [1.395, 9.909, 16.052], [7.688, 5.212, 23.299], [3.733, 6.959, 23.685], [5.098, 6.96, 22.209], [3.409, 1.717, 19.518], [3.732, 10.459, 23.69], [7.013, 7.098, 16.545], [7.288, 4.941, 18.36], [2.13, 4.817, 17.846], [8.935, 1.71, 21.717], [3.505, 7.998, 15.236], [0.967, 5.209, 21.916], [5.096, 10.46, 22.212], [3.32, 5.244, 19.48], [6.686, 10.498, 16.44], [4.737, 3.462, 19.876], [2.564, 7.143, 19.15], [3.68, 8.714, 21.729], [5.697, 3.51, 15.949], [7.793, 7.211, 19.323], [4.743, 5.344, 18.001], [4.701, 1.693, 17.948], [6.21, 8.712, 21.916], [5.099, 3.459, 22.209], [0.84, 3.448, 18.447], [9.804, 3.46, 20.008], [6.212, 1.708, 21.922], [1.978, 1.486, 13.754], [10.353, 6.961, 22.198], [3.693, 8.696, 19.634], [8.985, 6.964, 23.667], [6.542, 10.458, 23.734], [7.687, 8.712, 23.301], [8.938, 5.212, 21.714], [6.075, 6.865, 18.309], [1.288, 3.46, 23.736], [8.983, 10.463, 23.677], [3.684, 1.707, 21.728], [10.357, 8.848, 18.019], [0.937, 0.07, 17.731], [2.459, 10.23, 19.109], [7.69, 1.709, 23.305], [10.35, 10.463, 22.202], [3.732, 3.456, 23.685], [6.114, 0.184, 18.236], [8.853, 1.511, 19.568], [6.212, 5.212, 21.915], [6.543, 3.464, 23.73], [1.29, 6.958, 23.73], [4.932, 6.916, 20.116], [8.983, 3.462, 23.67], [8.578, 5.826, 16.459], [3.684, 5.206, 21.729], [5.794, 3.51, 17.939], [0.966, 1.712, 21.92], [6.544, 6.962, 23.729], [7.787, 10.197, 19.301], [5.932, 8.821, 14.886], [8.038, 4.589, 15.091], [7.195, 2.112, 18.566], [3.275, 7.359, 12.751], [9.837, 5.428, 13.416], [1.572, 7.063, 16.741], [10.162, 6.896, 20.12], [2.143, 3.439, 19.985], [7.806, 1.711, 15.121], [4.827, 0.078, 20.085], [6.226, 4.612, 14.151], [5.166, 8.734, 18.182], [9.975, 6.662, 15.501], [2.78, 4.382, 11.769], [4.82, 7.287, 11.521], [1.654, 9.35, 13.706], [3.181, 3.111, 15.173]]}, "structure_after_r2SCAN": {"cell_angstrom": [10.5, 10.5, 29.0], "elements": "O O Si O Si O Si O O O O Si O Si O O Si O O O O O O Si O O O O Si O O O Si Si Si O O Si O O Si O Si O O Si Si O O Si O Si Si O Si Si O O O O O O O O O O O Si O O Si Si O O Hf Hf O O O Hf Hf O O O O Hf Hf O Hf O Hf Hf O O O O O O O Hf Hf O O O O O O O O O Hf Hf O O O Hf Hf O O Hf O Hf O O O O Hf O Hf Hf O Hf Hf O O O O O Hf O Hf O O O Sr O O O Sr Sr O O Sr O Sc O O O Sc Sr Sr", "tags": "00001100111011010101000000110000100001011011001110101111010001100100101011122122111212212221211121221111211112211212122221222111222112221212122111111111111111111", "positions_angstrom": [[2.664, 7.051, 7.481], [5.564, 3.476, 7.952], [6.219, 0.589, 6.982], [2.446, 10.055, 8.892], [4.278, 3.907, 11.706], [6.418, 0.87, 10.625], [6.163, 3.412, 6.452], [1.375, 8.033, 5.448], [8.32, 9.792, 11.409], [7.135, 6.235, 10.177], [0.004, 7.633, 12.236], [8.824, 4.387, 7.27], [2.499, 5.636, 14.529], [6.898, 4.778, 10.908], [7.292, 1.156, 8.094], [0.538, 5.469, 10.9], [5.41, 6.345, 5.958], [4.063, 7.161, 9.769], [6.736, 7.254, 5.649], [0.147, 10.075, 10.121], [0.376, 8.959, 7.7], [8.032, 5.595, 7.95], [9.531, 3.603, 8.51], [0.558, 3.048, 8.532], [3.46, 4.846, 8.531], [6.916, 9.828, 6.248], [5.294, 5.164, 11.317], [7.149, 3.408, 10.043], [0.179, 8.973, 6.101], [4.008, 6.889, 5.264], [3.392, 2.081, 8.552], [5.607, 4.732, 5.634], [1.255, 4.076, 11.235], [7.649, 8.38, 6.44], [3.836, 6.4, 8.408], [9.908, 4.815, 6.129], [5.872, 1.86, 5.985], [9.532, 0.285, 11.022], [5.21, 6.528, 7.557], [1.4, 7.865, 9.924], [0.428, 2.0, 13.344], [7.77, 8.082, 8.05], [3.417, 6.856, 14.035], [9.489, 7.114, 9.731], [9.162, 8.438, 5.802], [3.307, 0.58, 7.93], [8.112, 6.813, 8.993], [10.018, 2.327, 14.604], [0.41, 3.429, 12.453], [0.934, 4.253, 6.024], [4.498, 3.063, 10.374], [4.21, 3.451, 8.816], [7.386, 1.774, 9.671], [6.823, 0.445, 13.298], [1.088, 9.23, 9.115], [6.798, 10.294, 11.834], [0.987, 2.714, 5.402], [4.767, 3.416, 13.142], [1.383, 4.032, 7.553], [1.86, 5.415, 5.39], [4.829, 0.07, 7.678], [1.192, 3.044, 10.002], [8.916, 1.53, 10.182], [2.594, 0.757, 6.475], [7.766, 3.491, 6.47], [7.54, 4.715, 12.377], [0.278, 0.039, 5.595], [2.464, 6.873, 5.861], [5.819, 8.99, 11.915], [0.528, 1.597, 7.784], [0.25, 7.096, 10.768], [1.073, 1.298, 6.254], [1.727, 2.231, 17.517], [9.574, 5.328, 17.646], [8.545, 5.697, 19.332], [2.044, 9.005, 23.002], [0.574, 9.008, 21.608], [10.275, 0.797, 12.385], [8.545, 9.016, 21.401], [2.046, 2.003, 23.001], [8.88, 9.013, 19.245], [9.852, 0.303, 19.812], [5.044, 6.479, 13.754], [0.899, 10.757, 23.422], [9.671, 1.967, 17.646], [2.045, 5.501, 22.999], [9.962, 3.755, 21.886], [1.24, 10.027, 15.801], [7.299, 5.507, 22.986], [3.343, 7.254, 23.371], [4.708, 7.256, 21.896], [3.036, 1.994, 19.196], [3.342, 10.754, 23.377], [6.642, 7.307, 16.208], [6.93, 5.236, 18.145], [1.782, 5.101, 17.547], [8.545, 2.006, 21.404], [3.328, 8.119, 15.051], [0.577, 5.504, 21.603], [4.706, 10.756, 21.898], [2.96, 5.527, 19.167], [6.379, 10.791, 16.197], [4.37, 3.754, 19.602], [2.207, 7.433, 18.859], [3.291, 9.01, 21.416], [5.481, 3.786, 15.756], [7.48, 7.519, 18.915], [4.39, 5.622, 17.706], [4.343, 2.001, 17.645], [5.821, 9.007, 21.602], [4.709, 3.755, 21.895], [0.486, 3.724, 18.117], [9.466, 3.744, 19.703], [5.823, 2.004, 21.609], [1.939, 1.568, 13.615], [9.964, 7.256, 21.884], [3.339, 8.985, 19.318], [8.596, 7.259, 23.354], [6.152, 10.754, 23.42], [7.298, 9.007, 22.987], [8.549, 5.508, 21.401], [5.719, 7.153, 17.98], [0.898, 3.756, 23.422], [8.594, 10.758, 23.364], [3.295, 2.002, 21.415], [9.969, 9.19, 17.666], [0.632, 0.347, 17.355], [2.098, 10.52, 18.788], [7.3, 2.005, 22.992], [9.96, 10.758, 21.889], [3.343, 3.751, 23.371], [5.767, 0.482, 17.967], [8.523, 1.795, 19.259], [5.823, 5.507, 21.601], [6.154, 3.759, 23.417], [0.901, 7.253, 23.417], [4.582, 7.22, 19.801], [8.593, 3.757, 23.357], [8.303, 6.142, 16.22], [3.295, 5.502, 21.415], [5.481, 3.803, 17.724], [0.577, 2.007, 21.606], [6.154, 7.258, 23.415], [7.44, 10.487, 19.009], [5.69, 9.075, 14.648], [7.894, 4.753, 14.976], [6.838, 2.391, 18.337], [3.094, 7.528, 12.559], [9.749, 5.514, 13.316], [1.302, 7.37, 16.454], [9.802, 7.208, 19.813], [1.776, 3.699, 19.661], [7.699, 1.931, 14.975], [4.447, 0.37, 19.779], [6.078, 4.774, 14.009], [4.823, 9.028, 17.879], [9.698, 6.949, 15.255], [2.747, 4.39, 11.738], [4.779, 7.327, 11.527], [1.535, 9.45, 13.413], [3.02, 3.252, 15.052]]}, "run_times": ["melt and quench of 2 cells with the learned potential PET-MAD, 64 runs (161 atoms): 1,983 to 5,101 s each on 4 vCPUs (AMD EPYC, Intel Xeon).", "r²SCAN relaxation, 127 runs (161 atoms): 94 to 748 s each on 16 vCPUs (AMD EPYC, Intel Xeon).", "HSE06 single point, 4 runs (161 atoms): 388 to 964 s each on 16 vCPUs (AMD EPYC, Intel Xeon)."]}